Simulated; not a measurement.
{"formula": "Be4Te3Se", "space_group": "P-4m2", "property": "point defect", "of": {"defect": "N on Te's site", "site": ["Te", "2f", 0.5, 0.5, 0.2595]}, "method": {"name": "r²SCAN supercell at one k-point, searched from several starting structures in PBEsol, corrected for its size, and set against HSE06's band edges", "program": "VASP 6.6.1, with our DFT code for the band edges and the permittivity, and pydefect 0.10.1 for the correction", "known_error": "Twenty-four acceptors' levels were 0.26 eV from measured ones on average, and mostly too deep; formation energies were 0.5 eV off for Schottky and Frenkel pairs, nearly all in halides, and a like calculation of neutral oxygen vacancies was 0.8 eV off."}, "notes": ["N₂ is taken as no richer than at 1000 K and 1 bar, and all else is at 0 K.", "The remaining notes are on the crystal's structure and ground state.", "The gap in r²SCAN is typically 20 to 30% too narrow, by our tests.", "With spin–orbit coupling a gap in r²SCAN is usually too narrow, so it needn't be nearer the real one than the gap without."], "caution": "Some of these results are doubtful; see the notes after them.", "values": {"host_band_gap_eV": 2.63, "stable_charges": [0, -1], "transition_levels": [{"charges": "0/-1", "above_valence_band_eV": 0.1, "below_conduction_band_eV": 2.53, "kind": "shallow acceptor"}], "formation_energy_with_fermi_level_at_valence_band_top_eV": {"0": 2.74, "-1": 2.84}, "formation_energy_with_fermi_level_in_mid_gap_eV": 1.52, "growth_for_these_energies": {"favours_the_defect": "most", "chemical_potentials_from_elements_at_0_K_eV": {"N": -1.65, "Te": 0.0}, "in_equilibrium_with": ["the phases into which the crystal would decompose, in its place", "elemental Te", "solid BeTe from the Materials Project", "solid Be₃N₂ from the Materials Project"]}}, "structure": {"cell": {"a": 3.92, "c": 11.049}, "sites": [["Be", "2g", 0, 0.5, 0.13], ["Be", "2g", 0, 0.5, 0.6103], ["Te", "1a", 0, 0, 0], ["Te", "2f", 0.5, 0.5, 0.2595], ["Se", "1d", 0, 0, 0.5]], "relaxed_in": "r²SCAN", "starting_structure": "a calculated one, made by putting other elements into a structure from the Materials Project or the Crystallography Open Database and relaxing it with the learned potential PET-OMat"}, "ground_state": {"method": "r²SCAN", "program": "our DFT code", "energy_above_hull_meV_per_atom": 28, "magnetic_order": "none"}, "notes_on_the_results": {"notes": ["Charges from +1 to −1 were calculated, in a supercell of 64 atoms whose images lie 11.1 Å apart. There, at one mean-value k-point, away from Γ, VASP relaxed eight defect structures with PBEsol, and then, with r²SCAN, the best at each charge that the defect held. A relaxation stops, often at its first step in the second functional, once it is predicted to gain under 4 meV more in the first or 8 meV in the second, and that gain is counted. One that runs out of steps may have up to 50 meV left. The size correction (after Kumagai and Oba) uses a static permittivity of 8.1 to 8.2 by axis. Of two sites it is on the one that is lowest at a charge of −1, by 0.01 eV in PBEsol. Its other charges were started only there, and on another site its levels may differ.", "Aligned by the mean electrostatic potential, HSE06's valence-band top lies 0.30 eV below r²SCAN's, and its conduction-band bottom 0.03 eV above r²SCAN's, whose gap is 2.30 eV with the supercell's settings. These values leave out spin–orbit coupling, which narrows the ground state's gap by 0.28 eV. Unless it is said below, a deep level stays put while those edges move, so its depth changes by that edge's shift.", "The level (0/−1) is shallow: no deeper state of its hole was found by a search that began in PBEsol, and a hydrogen-like model with a calculated band mass of 0.48 free-electron masses binds it by roughly 0.098 eV.", "At a charge of −1, it has 4 Be at 1.71 Å, where Te had 4 Be at 2.43 Å, and 4 Be atoms have moved 0.7 Å towards the defect's site.", "These energies put the crystal 28 meV per atom above its competing phases of other formulas, which is within the functional's error, so it is taken as level with them, which narrows the chemical potentials' range or fixes them.", "Only the nearest neighbours are listed, so longer bonds may be left out. HSE06 often makes so wide a gap too narrow, by a few tenths of an eV or, in the widest, by over 2 eV, so levels may lie further from one edge or both than is given, and one just inside the true gap may be missed. The edges' error also passes into the formation energies of charged states, and of those with a shallow or localised carrier."]}, "run_times": {"this_property": ["Our DFT code, r²SCAN single point (8 atoms, 50 k-points): 6 s on 4 vCPUs (AMD EPYC).", "Our DFT code, HSE06 single point with band energies (8 atoms, 50 k-points, bands at 3 k-points): 40 s on 16 vCPUs (AMD EPYC).", "Our DFT code, r²SCAN single point with band energies (8 atoms, 128 k-points, bands at 4 k-points): 10 s on 4 vCPUs (AMD EPYC).", "Our DFT code, r²SCAN DFPT Γ-point phonons, permittivity and Born charges with their ground state (8 atoms, 100 k-points, further k-points of its own for the field's response): 30 s on 16 vCPUs (AMD EPYC).", "pydefect, finite-size charge corrections, 7 runs: 3 s each on 4 vCPUs (AMD EPYC), summing to 21 s.", "Its runs, timed or not, include those on the perfect crystal, and any on an element, but not those behind its hull of competing phases."]}}